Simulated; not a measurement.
{"formula": "Bi4SeS5", "space_group": "C2/m", "property": "relaxed structure and formation energy", "method": {"name": "r²SCAN+rVV10", "program": "dft", "known_error": "On compounds with a large volume per atom in our tests, it missed measured formation enthalpies by 0.06 eV per atom and volumes by 1.7% on average. Its competing phases and elements may have used any of our builds. Put on one zero, their energies agreed within 0.13 meV per atom in nine of ten, but about one magnetic run in fifty ended in another state."}, "notes": ["The values with spin–orbit coupling rest on a further run, with no atom moved. All the others leave it out. In our tests on four compounds of Pb, formation energies lay 0.12 eV per atom below measured enthalpies on average without the coupling, and 0.03 below with it.", "The hull is built from a list of measured and predicted phases of these elements, in the same method. Most of those were relaxed by a learned potential and then loosely by DFT, which in a few left the potential's cell as it was.", "Without spin–orbit coupling, which lowers free atoms of Tl, Pb, Bi and Po, the cohesive energy is too high.", "A label such as Bi1 counts that element's sites, in the structure's order.", "The formation energy is relative to rhombohedral Bi, trigonal Se and orthorhombic S₈.", "Our list of phases has no other structure of this formula, so none was compared.", "Its two gaps alone don't show whether spin–orbit coupling has inverted the bands.", "Without spin–orbit coupling, the gap in r²SCAN+rVV10 of a compound of Pb, Bi or Po can be far wider than the real one, as it is in PbTe and Bi₂Te₃.", "With spin–orbit coupling a gap in r²SCAN+rVV10 is usually too narrow, unless the bands are inverted, so it needn't be nearer the real one than the gap without."], "structure": {"cell": {"a": 17.618, "b": 4.066, "c": 8.15, "beta": 105.84}, "sites": [["Bi", "4i", 0.1827, 0, 0.1146], ["Bi", "4i", 0.4844, 0, 0.7229], ["Se", "2a", 0, 0, 0], ["S", "2c", 0, 0, 0.5], ["S", "4i", 0.3377, 0, 0.1353], ["S", "4i", 0.3327, 0, 0.6524]], "relaxed_in": "r²SCAN+rVV10", "before_relaxation": {"source": "a calculated one from the Alexandria database", "space_group": "C2/m", "cell": {"a": 17.851, "b": 4.096, "c": 8.41, "beta": 102.54}, "sites": [["Bi", "4i", 0.1781, 0, 0.1023], ["Bi", "4i", 0.4901, 0, 0.7269], ["Se", "2a", 0, 0, 0], ["S", "2c", 0, 0, 0.5], ["S", "4i", 0.3337, 0, 0.1351], ["S", "4i", 0.3422, 0, 0.6737]]}}, "values": {"formation_energy_eV_per_atom": -0.35, "energy_above_hull_meV_per_atom": 102, "cohesive_energy_eV_per_atom": 3.18, "band_gap_eV": 0.72, "gap_is_direct": false, "least_direct_gap_eV": 0.84, "density_g_per_cm3": 6.36, "volume_Å3_per_atom": 28.09, "magnetic_order": "none", "formation_energy_with_spin_orbit_eV_per_atom": -0.228, "band_gap_with_spin_orbit_eV": 0.24, "least_direct_gap_with_spin_orbit_eV": 0.29, "dimensions_of_bonding": 3, "is_polar": false, "nearest_neighbours_Å": {"Bi–S": 2.57, "Bi–Se": 2.99}, "neighbours": {"Bi1": "5 S (1 at 2.69, 2 at 2.83 and 2 at 2.85 Å) and 1 Se at 3.10 Å [BiS₅Se octahedron, angles 82 to 104°]", "Bi2": "4 S (1 at 2.57, 2 at 2.79 and 1 at 3.03 Å) and 2 Se at 2.99 Å [BiS₄Se₂ octahedron, uneven bonds, angles 81 to 98°]", "Se": "6 Bi (4 at 2.99 and 2 at 3.10 Å)", "S1": "4 Bi at 2.79 Å", "S2": "4 Bi (1 at 2.69, 2 at 2.83 and 1 at 3.03 Å)", "S3": "3 Bi (1 at 2.57 and 2 at 2.85 Å)"}, "shortest_distances_of_other_pairs_Å": {"Bi–Bi": 3.82}, "lowest_mixture_of_other_formulas": [{"formula": "Bi2S3", "space_group": "Pnma", "share_of_atoms": 0.75, "formation_energy_eV_per_atom": -0.454, "structure_is_from": "the Materials Project"}, {"formula": "Bi2Se2S", "space_group": "R-3m", "share_of_atoms": 0.25, "formation_energy_eV_per_atom": -0.445, "structure_is_by_analogy": true}], "energy_above_that_mixture_meV_per_atom": 102}, "notes_on_the_results": {"notes": ["DFT reaches this structure both by itself and after a learned potential has taken the relaxation's first steps. No distortion of lower symmetry was looked for, except any that an order of spins or orbitals brings, so the crystal may be unstable against one.", "Through its 1 Se and 5 S, Bi1 shares edges with 8 Bi, and corners with 2 Bi (Bi–S/Se–Bi 162 to 180°). Through its 2 Se and 4 S, Bi2 shares edges with 8 Bi, and corners with 5 Bi (Bi–S/Se–Bi 162 to 180°).", "No moments survive from a start with parallel spins.", "The band gap is indirect, from a point near k = (0.04, 0.22, 0.48) to Γ. The least direct gap lies at Γ. Here k is in the reciprocal axes of the conventional cell."]}, "run_times": {"relaxation_and_ground_state": ["The learned potential PET-MAD, first guess at the structure, which DFT may not use (10 atoms): 14 s on 4 vCPUs (Intel Xeon).", "r²SCAN+rVV10 single point, 3 runs (10 atoms): from 7 s (48 k-points) to 12 s (36 k-points, spin-polarised) on 4 vCPUs (Intel Xeon), summing to 29 s.", "r²SCAN+rVV10 single point (10 atoms, 160 k-points): 5 s on 16 vCPUs (AMD EPYC 9R45).", "r²SCAN+rVV10 relaxation, 3 runs (10 atoms): from 6 s (36 k-points, 2 steps) to 22 s (80 k-points, 8 steps) on 4 vCPUs, summing to 43 s.", "r²SCAN+rVV10 single point with band energies (10 atoms, 96 k-points, bands at 157 k-points): 3 s on one H100 GPU.", "r²SCAN+rVV10 single point with band energies (10 atoms, 96 k-points, bands at 27 k-points): 17 s on 16 vCPUs (Intel Xeon).", "r²SCAN+rVV10 single point with band energies (10 atoms, 96 k-points, bands at 15 k-points): 10 s on 4 vCPUs (AMD EPYC 9R45).", "r²SCAN+rVV10+SOC single point with band energies (10 atoms, 48 k-points, bands at 11 k-points): 95 s on 4 vCPUs (AMD EPYC 7R43).", "r²SCAN+rVV10+SOC single point with band energies (10 atoms, 48 k-points, with a search for the band edges over many further k-points): 9 s on 16 vCPUs (AMD EPYC).", "Together these used 21 vCPU-minutes and 3 s of an H100."]}}